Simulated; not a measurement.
{"formula": "CsMgAsCl6", "space_group": "P312", "property": "band gap", "method": {"name": "HSE06, without phonons or spin–orbit coupling, but for the values that name the coupling", "program": "dft"}, "notes": ["HSE06's band edges were sought on its k-mesh, at points where the ground state's bands lie at or near their edges, and where its own levels pointed to a narrower gap. So a place that symmetry doesn't fix is usually taken from those bands, and is only rough.", "The change that spin–orbit coupling makes to the gap is from HSE06 made self-consistent with it.", "Coordinates of k are in the reciprocal axes of the conventional cell."], "structure": {"cell": {"a": 6.45, "c": 7.801}, "sites": [["Cs", "1a", 0, 0, 0], ["Mg", "1d", "1/3", "2/3", 0.5], ["As", "1f", "2/3", "1/3", 0.5], ["Cl", "6l", 0.3668, -0.0007, 0.6834]], "relaxed_in": "r²SCAN+rVV10", "starting_structure": "a calculated one from the Alexandria database"}, "values": {"band_gap_eV": 4.53, "gap_type": "indirect", "valence_top_at": "near k = (0.33, −0.17, 0.4)", "conduction_bottom_at": "near k = (0.33, 0.33, 0.3)", "least_direct_gap_eV": 4.59, "least_direct_gap_at": "near k = (0.33, 0.33, 0.3)", "band_gap_with_spin_orbit_eV": 4.42, "valence_top_with_spin_orbit_at": "near k = (0.17, 0.17, 0.5)", "least_direct_gap_with_spin_orbit_eV": 4.47}, "ground_state": {"method": "r²SCAN+rVV10", "program": "dft", "energy_above_hull_meV_per_atom": 75, "band_gap_eV": 3.87, "magnetic_order": "none"}, "notes_on_the_results": {"on_the_method": {"known_error": "In our tests on ten ionic halides to which it gave 4 to 6 eV, HSE06 was 1.1 to 2.6 eV narrower than the measured band gap."}}, "run_times": {"this_property": ["HSE06 single point with band energies (9 atoms, 3×3×3 k-mesh, bands at 5 k-points): 30 s on 16 vCPUs (Intel Xeon).", "r²SCAN+SOC single point with band energies (9 atoms, 3×3×3 k-mesh, with a search for the band edges over many further k-points): 10 s on 16 vCPUs (Intel Xeon).", "HSE06+SOC single point with band energies (9 atoms, 3×3×3 k-mesh, bands at 3 k-points): 3.0 min on 16 vCPUs (Intel Xeon).", "r²SCAN single point, 2 runs (9 atoms): 6 s (48 k-points) and 12 s (180 k-points) on 4 vCPUs (Intel Xeon).", "r²SCAN single point with band energies, 2 runs (9 atoms, 48 k-points): 14 s (bands at 35 k-points) and 15 s (bands at 20 k-points) on 4 vCPUs (Intel Xeon).", "Together these used 62 vCPU-minutes."]}}